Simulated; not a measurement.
{"subject": "a clean grain boundary", "material": "Mo (bcc)", "boundary": "Σ99 (7 7 10)[1-10] symmetric tilt boundary", "method": "Plane-wave PAW DFT in our DFT code, at 0 K, without vibrations or spin–orbit coupling. The cell is a periodic bicrystal of 112 atoms, with two equivalent boundaries about 13 Å apart. r²SCAN relaxed its atoms (to 0.01 eV/Å, from a shaken start in place of the program's test for saddles) and its third vector, with the other two held at r²SCAN's bulk lattice. The boundary's energy is the bicrystal's excess over the perfect crystal, on the same k-points in the plane. The work of separation is the energy to part one boundary into two faces in the same repeat, so it has no plastic work and no larger reconstruction. The faces are as the cut leaves them, and may keep part of the boundary. r²SCAN relaxed the faces on a coarser mesh, and their energy is on the bicrystal's. The values in PBEsol and RPBE are single points on r²SCAN's structures, scaled evenly to each method's own bulk volume. The bicrystal's mesh has 56 k-points, a Gaussian smearing of 0.15 eV is extrapolated to none, and the smooth cutoff's middle is 450 eV in r²SCAN, 450 eV in PBEsol and 450 eV in RPBE. The search for lower electronic states was on for these energies.", "search": "Potentials only proposed the structures. 2,100 trials, many with annealing, varied the grains' slide and the boundary's number of atoms, in repeats of up to 2 coincidence cells. Most ran on the learned potential NEP89, and the learned potential PET-MAD ranked the best. The first two searches, which were independent, did not end on the same energy. r²SCAN relaxed 4 candidates, and this is the lowest that ended soundly, or the simplest within 0.003 J/m² plus 0.7% of it. The cut is the weakest that the potential found among 100 flat and wavy ones, with the two weakest compared in r²SCAN.", "lab_check": "This sort missed its lab check, of clean boundaries in metals. The median of three of our higher-energy boundaries stood for a polycrystal. The energies were measured hot, and ours are at 0 K. Works of separation are unchecked.", "our_tests": "These are of samples from all our crystals. Of 62 boundaries searched again, about three times as long and from other seeds, 4 fell by 3 to 5% in energy and no other by over 1%. In 30, grains 1.7 times as thick changed the energy by 1.3% on average (at most 6.5%), and the excess volume by 0.03 Å (10% of its mean). Relaxing 13 again, with no symmetry and the program's own tolerances and test for saddles, left 12 within 0.5%, while one grain of the other transformed. On six, VASP's r²SCAN was within 3% of our DFT code's in the work of separation, and in the energy within 4%, or 0.003 J/m² for a twin of 0.02.", "geometry": {"relation": "The upper grain is the lower one turned by 180° about the boundary's normal.", "disorientation_deg": 62.6, "lower_grain's_directions": {"x": "[1-10]", "y": "[55-7]"}, "r²SCAN_lattice_constants_A": [3.151, 3.151, 3.151], "in_series": ["symmetric tilt about [1-10], at 89.4° (the tilt angle, which is 0° on (001))"]}, "boundary_energy_J_m2": {"r²SCAN": 1.952, "PBEsol": 1.892, "RPBE": 1.736}, "work_of_separation_J_m2": {"r²SCAN": 4.55, "PBEsol": 4.86, "RPBE": 3.93}, "agreement": "The methods agree on the sign of the boundary's energy, and span 11% of r²SCAN's value. The methods agree on the sign of the work of separation, and span 20% of r²SCAN's value.", "r²SCAN_form": {"about": "A bond joins atoms within 3.8 Å. An atom is disturbed if its nearest shells, of twelve or more atoms, lie, as a root mean square, over a tenth of the shortest bond from their places in either grain. A hole's radius is the distance from its middle to the nearest nucleus. Counts are for one boundary.", "excess_volume_A3_per_A2": 0.2, "repeat_in_coincidence_cells": 1, "repeat's_area_A2": 69.8, "the_boundary's_plane_is": "a glide plane", "disturbed_atoms_per_nm2": 34.4, "net_bonds_missing_per_nm2": 14.3, "bonds_cut_in_separation_per_nm2": 61.6, "shortest_distances_A": {"bicrystal": {"Mo–Mo": 2.42}, "bulk": {"Mo–Mo": 2.73}}, "roomiest_hole's_radius_A": {"bicrystal": 2.1, "bulk": 1.76}}, "r²SCAN_sites": {"about": "The 12 most disturbed of the boundary's unlike sites, and then the bulk's.", "columns": ["element", "height_over_the_boundary_A", "in_each_repeat", "bonds", "shortest_bond_A", "mean_bond_A", "voronoi_volume_A3", "bader_charge_e"], "rows": [["Mo", 0.8, 2, 11, 2.42, 2.79, 15.4, -0.19], ["Mo", 3.11, 2, 12, 2.42, 2.82, 15.0, -0.16], ["Mo", 0.62, 2, 14, 2.62, 2.97, 16.7, 0.01], ["Mo", 0.11, 2, 13, 2.65, 2.97, 17.3, 0.02], ["Mo", 2.19, 2, 14, 2.61, 3.03, 18.0, 0.07], ["Mo", 0.64, 2, 13, 2.57, 2.84, 15.1, -0.04], ["Mo", 1.9, 2, 14, 2.57, 2.93, 16.0, 0.03], ["Mo", 0.72, 2, 14, 2.68, 2.92, 15.9, 0.03], ["Mo", 3.93, 2, 13, 2.68, 2.95, 17.2, 0.05], ["Mo", 3.42, 2, 13, 2.68, 2.91, 16.4, -0.04], ["Mo", 0.99, 2, 14, 2.68, 2.95, 16.5, 0.11], ["Mo", 2.01, 2, 13, 2.61, 2.88, 15.7, -0.05], ["Mo", "bulk", null, 14, 2.73, 2.91, 15.6, 0.0]]}, "r²SCAN_other_forms": [{"repeat_in_coincidence_cells": 1, "boundary_energy_J_m2": 1.961, "excess_volume_A3_per_A2": 0.2}, {"repeat_in_coincidence_cells": 1, "boundary_energy_J_m2": 1.967, "excess_volume_A3_per_A2": 0.19}], "r²SCAN_structure": {"about": "The relaxed bicrystal, in Cartesian Å. One boundary lies at z = 12.73, and the other at about 0.", "cell": [[4.456, 0.0, 0.0], [0.0, 15.675, 0.0], [0.0, 0.0, 25.468]], "atoms": ["Mo 1.11 0.75 0.11", "Mo 1.11 13.83 0.62", "Mo 1.11 11.21 0.64", "Mo 3.34 4.79 0.72", "Mo 3.34 2.03 0.80", "Mo 3.34 7.45 0.99", "Mo 3.34 10.18 1.67", "Mo 1.11 3.78 1.90", "Mo 3.34 12.87 2.01", "Mo 3.34 15.48 2.19", "Mo 1.11 6.44 2.19", "Mo 1.11 9.05 2.70", "Mo 3.34 2.74 3.11", "Mo 1.11 11.81 3.16", "Mo 3.34 5.40 3.39", "Mo 1.11 14.53 3.42", "Mo 3.34 8.00 3.81", "Mo 1.11 1.49 3.93", "Mo 3.34 10.69 4.29", "Mo 1.11 4.27 4.51", "Mo 3.34 13.42 4.65", "Mo 1.11 6.94 4.96", "Mo 3.34 0.41 5.04", "Mo 1.11 9.60 5.40", "Mo 3.34 3.12 5.61", "Mo 1.11 12.33 5.79", "Mo 3.34 5.86 6.09", "Mo 1.11 15.00 6.18", "Mo 3.34 8.51 6.56", "Mo 1.11 1.98 6.65", "Mo 3.34 11.18 6.95", "Mo 1.11 4.71 7.13", "Mo 3.34 13.92 7.33", "Mo 1.11 7.43 7.70", "Mo 3.34 0.90 7.77", "Mo 1.11 10.10 8.09", "Mo 3.34 3.56 8.23", "Mo 1.11 12.83 8.44", "Mo 3.34 6.35 8.81", "Mo 1.11 15.51 8.93", "Mo 3.34 8.98 9.32", "Mo 1.11 2.44 9.35", "Mo 3.34 11.70 9.57", "Mo 1.11 5.10 9.62", "Mo 3.34 14.46 10.04", "Mo 3.34 1.40 10.54", "Mo 1.11 8.04 10.55", "Mo 1.11 10.64 10.72", "Mo 3.34 4.06 10.84", "Mo 1.11 13.33 11.06", "Mo 1.11 0.38 11.74", "Mo 1.11 5.81 11.93", "Mo 1.11 3.05 12.01", "Mo 3.34 12.30 12.09", "Mo 3.34 9.68 12.12", "Mo 3.34 7.08 12.63", "Mo 3.34 14.92 12.84", "Mo 3.34 1.84 13.35", "Mo 3.34 4.46 13.38", "Mo 1.11 10.88 13.46", "Mo 1.11 13.65 13.54", "Mo 1.11 8.22 13.73", "Mo 1.11 5.49 14.41", "Mo 3.34 11.90 14.63", "Mo 1.11 2.80 14.74", "Mo 1.11 0.20 14.92", "Mo 3.34 9.23 14.92", "Mo 3.34 6.62 15.43", "Mo 1.11 12.94 15.85", "Mo 3.34 3.87 15.90", "Mo 1.11 10.28 16.12", "Mo 3.34 1.15 16.15", "Mo 1.11 7.68 16.54", "Mo 3.34 14.19 16.66", "Mo 1.11 4.99 17.02", "Mo 3.34 11.40 17.24", "Mo 1.11 2.26 17.38", "Mo 3.34 8.73 17.70", "Mo 1.11 15.27 17.77", "Mo 3.34 6.08 18.14", "Mo 1.11 12.55 18.34", "Mo 3.34 3.35 18.52", "Mo 1.11 9.82 18.82", "Mo 3.34 0.68 18.91", "Mo 1.11 7.16 19.29", "Mo 3.34 13.70 19.38", "Mo 1.11 4.49 19.68", "Mo 3.34 10.96 19.86", "Mo 1.11 1.76 20.06", "Mo 3.34 8.25 20.43", "Mo 1.11 14.78 20.50", "Mo 3.34 5.58 20.82", "Mo 1.11 12.11 20.96", "Mo 3.34 2.85 21.18", "Mo 1.11 9.32 21.54", "Mo 3.34 0.16 21.66", "Mo 1.11 6.69 22.05", "Mo 3.34 13.24 22.08", "Mo 1.11 3.97 22.31", "Mo 3.34 10.57 22.36", "Mo 1.11 1.22 22.77", "Mo 1.11 14.28 23.28", "Mo 3.34 7.64 23.28", "Mo 3.34 5.04 23.46", "Mo 1.11 11.61 23.57", "Mo 3.34 2.35 23.79", "Mo 3.34 15.29 24.47", "Mo 3.34 9.87 24.67", "Mo 3.34 12.63 24.74", "Mo 1.11 3.37 24.82", "Mo 1.11 6.00 24.85", "Mo 1.11 8.59 25.36"]}, "run_times": ["search for the boundary's low forms, on the learned potential NEP89 (in LAMMPS) and the learned potential PET-MAD, 4 runs: 482 to 642 s each on 16 vCPUs (AMD EPYC).", "r²SCAN relaxation of the bulk, in our DFT code (1 atoms): 12 s on 16 vCPUs (AMD EPYC).", "r²SCAN relaxation of one form of the boundary, with single points of it and of the perfect crystal, in our DFT code, 3 runs (110 to 112 atoms): 528 to 1,463 s each on 16 vCPUs (AMD EPYC, Intel Xeon).", "r²SCAN relaxation of one form of the boundary, with single points of it and of the perfect crystal, in our DFT code (226 atoms): 943 s on 32 vCPUs (AMD EPYC).", "r²SCAN single points of the bicrystal and the perfect crystal, in our DFT code, 3 runs (110 to 112 atoms): 869 to 1,677 s each on 32 vCPUs (AMD EPYC, Intel Xeon).", "search for the weakest cut, on the learned potential PET-MAD (112 atoms): 109 s on 16 vCPUs (AMD EPYC).", "r²SCAN relaxation and single point of the cleaved cell, in our DFT code, 2 runs (112 atoms): 1,547 to 2,428 s each on 32 vCPUs (Intel Xeon).", "PBEsol relaxation of the bulk, in our DFT code (1 atoms): 13 s on 16 vCPUs (AMD EPYC).", "PBEsol single points of the bicrystal and the perfect crystal, in our DFT code (112 atoms): 429 s on 16 vCPUs (AMD EPYC).", "PBEsol single point of the cleaved cell, in our DFT code (112 atoms): 515 s on 32 vCPUs (AMD EPYC).", "RPBE relaxation of the bulk, in our DFT code (1 atoms): 13 s on 16 vCPUs (AMD EPYC).", "RPBE single points of the bicrystal and the perfect crystal, in our DFT code (112 atoms): 670 s on 16 vCPUs (AMD EPYC).", "RPBE single point of the cleaved cell, in our DFT code (112 atoms): 554 s on 32 vCPUs (AMD EPYC)."]}